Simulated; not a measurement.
{"formula": "CsKNa2Te2", "space_group": "P4mm", "property": "relaxed structure and formation energy", "method": {"name": "r²SCAN+rVV10", "program": "dft"}, "notes": ["A learned potential took the relaxation's first steps, and DFT finished it. No distortion of lower symmetry was looked for, except any that an order of spins or orbitals brings, so the crystal may be unstable against one.", "The values with spin–orbit coupling rest on a further run, with no atom moved. All the others leave it out.", "The hull is built from a list of measured and predicted phases of these elements, in the same method. Most of those were relaxed by a learned potential and then loosely by DFT, which in a few left the potential's cell as it was.", "A label such as Te1 counts that element's sites, in the structure's order.", "The formation energy is relative to bcc Cs, bcc K, bcc Na and trigonal Te.", "Our list of phases has no other structure of this formula, so none was compared.", "The gap in r²SCAN+rVV10 is typically 20 to 30% too narrow, by our tests.", "With spin–orbit coupling a gap in r²SCAN+rVV10 is usually too narrow, so it needn't be nearer the real one than the gap without."], "structure": {"cell": {"a": 5.17, "c": 8.372}, "sites": [["Cs", "1a", 0, 0, 0], ["K", "1b", 0.5, 0.5, 0.3107], ["Na", "2c", 0.5, 0, 0.6529], ["Te", "1a", 0, 0, 0.4427], ["Te", "1b", 0.5, 0.5, 0.8636]], "relaxed_in": "r²SCAN+rVV10", "before_relaxation": {"source": "a calculated one from the Open Quantum Materials Database", "space_group": "P4mm", "cell": {"a": 5.183, "c": 8.466}, "sites": [["Cs", "1a", 0, 0, 0], ["K", "1b", 0.5, 0.5, 0.3125], ["Na", "2c", 0.5, 0, 0.6526], ["Te", "1a", 0, 0, 0.442], ["Te", "1b", 0.5, 0.5, 0.865]]}}, "values": {"formation_energy_eV_per_atom": -1.202, "energy_above_hull_meV_per_atom": 22, "cohesive_energy_eV_per_atom": 2.7, "band_gap_eV": 2.45, "gap_is_direct": false, "least_direct_gap_eV": 2.51, "density_g_per_cm3": 3.51, "volume_Å3_per_atom": 37.29, "magnetic_order": "none", "formation_energy_with_spin_orbit_eV_per_atom": -1.197, "band_gap_with_spin_orbit_eV": 2.21, "least_direct_gap_with_spin_orbit_eV": 2.27, "dimensions_of_bonding": 3, "is_polar": true, "nearest_neighbours_Å": {"Na–Te": 3.13, "Cs–Te": 3.71, "K–Te": 3.74}, "neighbours": {"Cs": "5 Te (1 at 3.71 and 4 at 3.83 Å) [CsTe₅ square pyramid; 1 more Te at 4.67 Å]", "K": "5 Te (1 at 3.74 and 4 at 3.82 Å) [KTe₅ square pyramid]", "Na": "4 Te at 3.13 Å [NaTe₄ tetrahedron]", "Te1": "4 Na at 3.13 Å, 1 Cs at 3.71 Å and 4 K at 3.82 Å", "Te2": "4 Na at 3.13 Å, 1 K at 3.74 Å and 4 Cs at 3.83 Å"}, "shortest_distances_of_other_pairs_Å": {"Na–Na": 3.66, "K–Na": 3.86, "Cs–Na": 3.89}, "lowest_mixture_of_other_formulas": [{"formula": "CsNaTe", "space_group": "P4/nmm", "share_of_atoms": 0.5, "formation_energy_eV_per_atom": -1.241, "structure_is_from": "the Materials Project"}, {"formula": "KNaTe", "space_group": "Pnma", "share_of_atoms": 0.5, "formation_energy_eV_per_atom": -1.207, "structure_is_from": "the Materials Project"}], "energy_above_that_mixture_meV_per_atom": 22}, "notes_on_the_results": {"notes": ["Through its 4 Te, Na shares edges with 4 Na, and corners with 4 Na (Na–Te–Na 111 to 112°). That count leaves out Cs and K.", "No moments survive from a start with parallel spins.", "The band gap is indirect, from Z to Γ. The least direct gap lies at Γ."], "on_the_method": {"known_error": "On compounds with a large volume per atom in our tests, it missed measured formation enthalpies by 0.06 eV per atom and volumes by 1.7% on average. Its competing phases and elements may have used any of our builds. Put on one zero, their energies agreed within 0.13 meV per atom in nine of ten, but about one magnetic run in fifty ended in another state."}}, "run_times": {"relaxation_and_ground_state": ["The learned potential PET-MAD, first guess at the structure, which DFT may not use (6 atoms): 16 s on 4 vCPUs (AMD EPYC).", "r²SCAN+rVV10 single point, 2 runs (6 atoms): 7 s (36 k-points) and 22 s (75 k-points, spin-polarised) on 4 vCPUs (Intel Xeon).", "r²SCAN+rVV10 relaxation, 2 runs (6 atoms): 26 s (150 k-points, 2 steps) and 32 s (75 k-points, 6 steps) on 4 vCPUs (Intel Xeon).", "r²SCAN+rVV10 single point with band energies, 2 runs (6 atoms, 75 k-points): 11 s (bands at 6 k-points) and 14 s (bands at 40 k-points) on 4 vCPUs (Intel Xeon).", "r²SCAN+rVV10+SOC single point with band energies (6 atoms, 36 k-points, bands at 12 k-points): 38 s on 4 vCPUs (Intel Xeon).", "r²SCAN+rVV10+SOC single point with band energies (6 atoms, 36 k-points, with a search for the band edges over many further k-points): 8 s on 16 vCPUs (Intel Xeon).", "Together these used 13 vCPU-minutes."]}}